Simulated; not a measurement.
{"film": "amorphous InGaZnO₄ (cooled at 270 K/ps)", "defect": "an added O₂ molecule", "series": "O₂ molecules in amorphous InGaZnO₄ (cooled at 270 K/ps), from site to site", "method": "Plane-wave PAW DFT in our DFT code, at the one k-point (¼, ¼, ¼) and at the film's own fixed lattice. r²SCAN found the structures, with the middle of a smooth cutoff at 330 eV in the searches and then at 540 eV. HSE06, DD-PBE0 and HISS are single points at those structures, at 510 eV. DD-PBE0 has 1/ε∞ = 0.279 of exact exchange, by the film's calculated ε∞, and HISS is a double range-separated hybrid. An even number of electrons was relaxed without spin, and then tested for a lower magnetic state in r²SCAN, but not in the hybrids. \"HSE06, relaxed\" is no single point, but has each structure converged again in HSE06. At each charge DFT relaxed starting structures about the site. Where a first round of those gave a form of the wanted sort, with an even number of electrons, a learned potential proposed more. The lowest form of that sort was taken, which needn't be the lowest in the cell. Where hops were searched, it then settled, step by step, into any lower minimum that it reaches with its charge kept, either over less than 0.2 eV or, if that minimum is no hop away, by a way no higher than its lowest hop. The film wasn't annealed about it. The two added O stay bonded: as a molecule at 0, a superoxide at −1 and a peroxide at −2. Unlike other even forms, the molecule was relaxed with spin, as a triplet, and has to keep at least 1.4 of its spin of 2 on its own atoms. Two separate added O may lie lower, and so may the charge −4, as two oxide ions. The first starts lay within about 3.5 Å of the chosen O, and were followed wherever they relaxed to. No dispersion correction was added, which would lower a molecule's energy in the film. Its turning and rattling are treated as harmonic vibrations, which is crude in a wide void. A formation energy has the Fermi level at the same method's conduction edge, counts O from ½O₂ at rest, and has Kumagai and Oba's correction for a charge's images. A level (q/q′) is the Fermi level at which those charges' lowest forms tie. Unless they say otherwise, levels are counted from the same method's conduction edge in the perfect cell, with its atoms at rest, so a positive one is in the band. The valence edge is that cell's highest filled level, and a level under it means that the holes would rather be in the band. Two charges' forms may lie at different places, and what is calculated from both then includes the energy of that move. The edges are from a 2×2×2 mesh through Γ. Electrons that spread over more than a quarter of the atoms are the band's, and give no value. Atoms' charges and spins, lengths and harmonic wavenumbers are r²SCAN's, the last with all but the defect's own atoms held. A free energy adds the ideal gases, those atoms' modes and an O₂'s spin states, less the chosen O's three modes for each O of the film that those atoms include or replace, and no other change in the film's vibrations or edges. To see whether the glass itself had relaxed, each of r²SCAN's forms was undone and relaxed, which can miss a gain. A form one hop away wasn't, and may include one. It's the end of a hop that was recorded, and others may end lower. In, Ga and Zn count as bonded to O, F or N within 2.65, 2.35 and 2.5 Å, and to Cl within 0.35 more. Two anions are bonded within 2.1 Å, or 2.3 with Cl. A metal's count of O leaves out an added O₂. Its bond to O is broken or made if it passes that length by 0.15 Å on both sides. Coordinates are in Å from the middle of the defect's anions, or from the O that has most of a lone hole, as are a form's distances to the chosen site and to other forms. The film's change leaves out any atom that is added or taken out, with its bonds.", "film's_making": "The film is modelled by 8 cubic, periodic and stoichiometric cells of 168 atoms, with no surface and no hydrogen of their own. A learned potential cooled each from a melt, at 270 K/ps from 1,900 to 700 K, at no pressure. r²SCAN relaxed the cells to zero pressure, though a cube keeps a shear stress of about 1 GPa, and aged them: it put a vacancy (neutral, and +2) or a proton at each O, or a hydride beside each metal atom, relaxed, undid that and relaxed again, and kept any form that was over 0.04 eV lower with no O–O or metal–metal bond. A wider search can still find lower ones. A sputtered or ALD film isn't made so, and its structure may differ.", "known_errors": "At 30 sites of ten such defects in three compositions, r²SCAN's search was repeated with up to twice the starts and other random shakes. Of their 55 forms, 51 kept their energy within 0.05 eV. The other four differed by 0.3 to 0.5 eV (20 to 35% of r²SCAN's mean gap), two each way, so a search can miss a lower form. In cells four times as large, relaxed again in r²SCAN at the lower cutoff and with no new search, 55 formation energies moved by 0.13 eV, and 39 levels by 0.12 (root mean squares; both about 9% of that gap). Those of charged added O, of two holes and of two trapped electrons moved by up to 0.5. At the same structures, 16 r²SCAN levels differed in VASP by 0.04 eV, and 47 formation energies by 0.08 (root mean squares; 3 and 6% of that gap). From each method's conduction edge, 27 two-electron levels of added O, and of N, F or Cl in an O's place, lay on average 0.60 eV higher in r²SCAN than in the RPA with G₀W₀'s edge, and 0.42 higher in HSE06 (20 and 14% of G₀W₀'s gap). DD-PBE0's and HISS's differed from the RPA's by 2 and 4% of it (root mean squares).", "lab_check": "No energy or level of this defect in an amorphous film was compared with a measurement, so those and their trends with composition are unchecked. We found no sound measured energy of a peroxide of In, Ga or Zn. In crystals, the enthalpies of making Li₂O₂, SrO₂ and BaO₂ from their metals' oxides and O₂ were compared with measured ones, at 298 K and with r²SCAN's harmonic modes. HSE06's were too high by 0.29 eV for each added O (a root mean square; 49% of their size), which misses our bar of 0.2 eV, DD-PBE0's by 49%, HISS's by 41% and r²SCAN's by 27%. HSE06's changes between metals were off by 17% of the measured changes, within our bar of 50%. HSE06's gap of amorphous InGaZnO₄ is 21% under measured ones, and DD-PBE0's and HISS's are 8 to 9% over.", "cell": {"atoms": "In24 Ga24 Zn24 O96", "side_Å": 12.96, "film's_density_g/cm³": 5.75}, "site": "cell 8, site 150, an O that was chosen beside its cell's widest void", "cell's_gap_eV": {"r²SCAN": 1.33, "HSE06": 2.42, "DD-PBE0": 3.39, "HISS": 3.34, "HSE06, relaxed": 2.45}, "calculated_static_permittivity_in_the_correction": 12.3, "charges": [{"charge": "0", "starting_structures": "28, of which 1 shared their charge with a band, or had another spin on the molecule", "it_is": "a triplet O₂ molecule", "bonds": ["O–O at 1.219 Å"], "its_anions": [{"atom": "O", "its_metals_(and_how_many_O_each_has)": "none", "Bader_charge_e": -0.03, "spin": 0.93}, {"atom": "O", "its_metals_(and_how_many_O_each_has)": "none", "Bader_charge_e": -0.12, "spin": 0.86}], "from_the_chosen_site_Å": 3.32, "film's_change": {"furthest_move": "O by 1.09 Å", "move_over_0.5_Å": "4 O and 1 In", "bonds_broken": "1 In–O", "bonds_made": "1 In–O"}, "atoms_within_3.5_Å_xyz": "O -0.59 0.02 -0.16; O 0.59 -0.02 0.16; O 0.02 -2.84 0.00; O 1.32 -0.81 -2.42; O 0.05 2.88 -0.11; Zn 0.81 -2.25 1.65; O -1.08 -1.62 -2.31; O -0.63 0.65 2.89; In 2.11 2.26 0.29; In -2.21 -0.52 2.13; Ga 0.53 -2.54 -1.77; In -1.02 2.51 1.69; Ga -0.26 -0.24 -3.20; Zn -0.47 2.62 -1.88; O -2.69 1.36 1.29; O 1.75 -0.96 2.69", "its_own_atoms'_wavenumbers_cm⁻¹": [1476, 193, 182, 161, 119, 84], "formation_energy_eV": {"r²SCAN": 0.45, "HSE06": 0.94, "DD-PBE0": 0.94, "HISS": 0.94, "HSE06, relaxed": 0.9}, "to_add_for_a_free_energy_eV": {"against": "0.2 bar of O₂", "100 °C": 0.62}}, {"charge": "−1", "starting_structures": "14", "it_is": "a superoxide ion", "bonds": ["O–O at 1.331 Å"], "its_anions": [{"atom": "O", "its_metals_(and_how_many_O_each_has)": "In at 2.57 Å (6 O), In at 2.58 Å (5 O)", "Bader_charge_e": -0.37, "spin": 0.5}, {"atom": "O", "its_metals_(and_how_many_O_each_has)": "Zn at 2.27 Å (3 O), In at 2.37 Å (5 O)", "Bader_charge_e": -0.44, "spin": 0.42}], "from_the_chosen_site_Å": 3.07, "film's_change": {"furthest_move": "O by 1.26 Å", "move_over_0.5_Å": "4 O and 1 In", "bonds_broken": "2 In–O and 2 Zn–O", "bonds_made": "1 In–O"}, "its_own_atoms'_wavenumbers_cm⁻¹": [1147, 360, 235, 217, 185, 146], "highest_filled_Kohn–Sham_level,_where_it's_over_the_valence_edge_and_lies_at_the_defect,_from_the_conduction_edge_eV": {"r²SCAN": -1.0, "HSE06": -2.19, "DD-PBE0": -3.18, "HSE06, relaxed": -2.09}, "formation_energy_eV": {"r²SCAN": -0.29, "HSE06": -0.06, "DD-PBE0": -0.48, "HISS": -0.54, "HSE06, relaxed": -0.11}, "of_which_the_images'_correction_in_r²SCAN_eV": 0.08, "to_add_for_a_free_energy_eV": {"against": "0.2 bar of O₂", "100 °C": 0.68}}, {"charge": "−2", "starting_structures": "40", "it_is": "a peroxide ion", "bonds": ["O–O at 1.470 Å"], "its_anions": [{"atom": "O", "its_metals_(and_how_many_O_each_has)": "In at 2.21 Å (5 O), In at 2.25 Å (5 O)", "Bader_charge_e": -0.68}, {"atom": "O", "its_metals_(and_how_many_O_each_has)": "Zn at 1.90 Å (3 O), Ga at 2.05 Å (5 O)", "Bader_charge_e": -0.7}], "from_the_chosen_site_Å": 2.72, "film's_change": {"furthest_move": "O by 0.69 Å", "move_over_0.5_Å": "2 O", "bonds_broken": "1 In–O", "bonds_made": "1 Ga–O"}, "atoms_within_3.5_Å_xyz": "O 0.60 0.42 0.01; O -0.60 -0.42 -0.01; Zn -0.77 -1.42 1.61; Ga -1.03 -1.76 -1.50; In 0.52 2.60 0.34; In 1.48 1.02 -1.98; O -0.03 -0.23 -2.71; O 0.25 -0.49 3.00; O -1.59 2.65 -0.01; O 0.59 -2.87 -1.27; O 2.56 2.05 -0.38; O -2.02 -2.63 -0.01; O -2.53 -0.80 -2.16; Ga 2.30 -2.20 -1.33", "its_own_atoms'_wavenumbers_cm⁻¹": [862, 553, 394, 365, 304, 205], "highest_filled_Kohn–Sham_level,_where_it's_over_the_valence_edge_and_lies_at_the_defect,_from_the_conduction_edge_eV": {"r²SCAN": -0.61, "HSE06": -1.71, "DD-PBE0": -2.7, "HISS": -2.68, "HSE06, relaxed": -1.62}, "formation_energy_eV": {"r²SCAN": -0.48, "HSE06": -0.34, "DD-PBE0": -1.16, "HISS": -1.13, "HSE06, relaxed": -0.44}, "of_which_the_images'_correction_in_r²SCAN_eV": 0.41, "to_add_for_a_free_energy_eV": {"against": "0.2 bar of O₂", "100 °C": 0.77}}], "between_the_charges'_forms_in_r²SCAN_Å": {"0 and −1": 0.4, "0 and −2": 1.6, "−1 and −2": 1.6}, "levels_from_the_conduction_edge_eV": {"(0/−2)": {"r²SCAN": -0.46, "HSE06": -0.64, "DD-PBE0": -1.05, "HISS": -1.03, "HSE06, relaxed": -0.67}, "(0/−1)": {"r²SCAN": -0.75, "HSE06": -1.0, "DD-PBE0": -1.42, "HISS": -1.48, "HSE06, relaxed": -1.02}, "(−1/−2)": {"r²SCAN": -0.18, "HSE06": -0.29, "DD-PBE0": -0.67, "HISS": -0.58, "HSE06, relaxed": -0.32}}, "correlation_energy_U,_the_second_electron's_level_less_the_first's_eV": {"r²SCAN": 0.56, "HSE06": 0.71, "DD-PBE0": 0.75, "HISS": 0.9, "HSE06, relaxed": 0.69}, "stablest_of_these_charges_at_the_conduction_edge,_before_any_hop": {"r²SCAN": "−2", "HSE06": "−2", "DD-PBE0": "−2", "HISS": "−2", "HSE06, relaxed": "−2"}, "those_methods_agree_on_it": true, "note_on_the_runs": "A run of rough relaxations has up to four, with the time of all and the steps of the longest.", "run_times": ["rough r²SCAN relaxations of a search, in our DFT code, 8 runs (168 to 170 atoms): 49 to 2,149 s each on 8 vCPUs (AMD EPYC, Intel Xeon).", "rough r²SCAN relaxations of a search, in our DFT code, 29 runs (168 to 170 atoms): 143 to 2,842 s each on 4 vCPUs (AMD EPYC, Intel Xeon).", "relaxations with a learned potential, and not DFT, 2 runs (170 atoms): 7 to 9 s each on one shared H100.", "r²SCAN relaxation and single point, in our DFT code (170 atoms): 480 s on 16 vCPUs (AMD EPYC).", "single points in HSE06, DD-PBE0, HISS, with the search for lower states, in our DFT code, 3 runs (170 atoms): 41 to 178 s each on one H100.", "HSE06 relaxation and single point, in our DFT code, 3 runs (170 atoms): 25 to 81 s each on one H100.", "r²SCAN force constants by finite differences, in our DFT code, 4 runs (168 to 170 atoms): 503 to 1,645 s each on 8 vCPUs (AMD EPYC, Intel Xeon).", "r²SCAN relaxation and single point, in our DFT code, 3 runs (168 to 170 atoms): 201 to 610 s each on 8 vCPUs (AMD EPYC, Intel Xeon).", "the molecule O₂ in each method, in our DFT code (2 atoms): 69 s on one H200.", "single points in HSE06, DD-PBE0, HISS, with the search for lower states, in our DFT code (168 atoms): 39 s on one H200.", "HSE06 relaxation and single point, in our DFT code (168 atoms): 20 s on one H200.", "single points in r²SCAN, HSE06, DD-PBE0, HISS, with the search for lower states, in our DFT code (168 atoms): 117 s on one H200.", "single points in HSE06, with the search for lower states, in our DFT code (168 atoms): 37 s on one H200."]}